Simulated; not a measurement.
{"formula": "Mg14ZnCoO16", "space_group": "P4/mmm", "property": "magnetic ordering temperature, exchange couplings and magnons", "method": {"name": "r²SCAN linear response, with a classical Monte Carlo", "program": "The DFT code and UppASD 6.0.2", "known_error": "On insulators it came within a fifth of the measured ordering temperature for 10 of 16 in our first test, but within a quarter for only 3 of 11 in a second, where it gave 0.5 to 5 times the measured one."}, "notes": ["The spins are turned slightly, with all the electrons free to relax, and the energy is mapped on E = −Σ J e·e over pairs of unit vectors, so a positive J favours parallel spins.", "The magnons are from linear spin-wave theory without anisotropy.", "The response is on a k-mesh of 36 points, with 652 empty bands and a smearing of 0.05 eV.", "The response leaves out the U with which the crystal was relaxed.", "The Curie–Weiss temperature is much rougher than an ordering temperature, and can have the wrong sign where couplings compete.", "A coupling's neighbours are the number of such pairs that an atom of its first site has, on average.", "With the same couplings, quantum spins S would have mean-field and Curie–Weiss temperatures (S + 1)/S times as large as these classical ones.", "The remaining notes are on the crystal's structure and ground state.", "In our tests on oxides, the gap in r²SCAN with a U missed measured ones by 0.5 eV on average, and was about as often too wide as too narrow.", "r²SCAN+U can choose the wrong magnetic order, or give one to a crystal that really has none."], "caution": "Some of these results are doubtful; see the notes after them.", "structure": {"cell": {"a": 8.426, "c": 4.213}, "sites": [["Mg", "2e", 0, 0.5, 0.5], ["Mg", "4k", 0.25, 0.25, 0.5], ["Mg", "4l", 0.25, 0, 0], ["Mg", "4n", 0.25, 0.5, 0], ["Zn", "1b", 0, 0, 0.5], ["Co", "1d", 0.5, 0.5, 0.5], ["O", "1a", 0, 0, 0], ["O", "1c", 0.5, 0.5, 0], ["O", "2f", 0, 0.5, 0], ["O", "4j", 0.25, 0.25, 0], ["O", "4m", 0.2528, 0, 0.5], ["O", "4o", 0.2472, 0.5, 0.5]], "relaxed_in": "r²SCAN+U (U = 2.3 eV on Co)", "starting_structure": "a calculated one from the Materials Project"}, "values": {"neel_temperature_K": null, "mean_field_temperature_K": 179, "curie_weiss_temperature_K": -169, "model_keeps_the_order": true, "magnon_bandwidth_meV": 32, "fastest_magnon_speed_km_per_s": 21, "slowest_magnon_speed_km_per_s": 0.44, "mean_spins_with_what_they_induce_μB": {"Co": 2.95}, "chief_couplings": [{"pair": "Co–Co", "distance_Å": 4.21, "neighbours": 2, "spins": "opposed", "J_meV": -22.4}, {"pair": "Co–Co", "distance_Å": 8.43, "neighbours": 2, "spins": "parallel", "J_meV": 0.7}, {"pair": "Co–Co", "distance_Å": 8.43, "neighbours": 4, "spins": "half opposed", "J_meV": 0.0}]}, "ground_state": {"method": "r²SCAN+U", "program": "dft", "energy_above_hull_meV_per_atom": 6, "magnetic_order": "antiferromagnetic"}, "notes_on_the_results": {"notes": ["In this calculation it is an insulator.", "All of one atom's couplings add up to: Co +46.2 meV. In such a sum each counts as positive where it favours this order. The model fades them out between 7 and 14 Å, and each sum is of the faded ones, though the chief couplings are given whole. In the model, parallel spins lie 45 meV per spin above this order, with the structure held.", "This order isn't quite stable in the model, but cooling it in UppASD finds nothing that is lower by a thousandth of its energy.", "In a classical Monte Carlo (UppASD) it orders at 5.6 K, against 179 K in mean field. Its couplings of over a twentieth of the strongest join the spins only into chains. The Monte Carlo's figure then rests on what little holds the order together, and on the shape of the sample that was simulated, so it isn't given as a value. Whether and where the real crystal orders would also depend on quantum fluctuations and on the anisotropy, which is left out."]}, "run_times": {"this_property": ["r²SCAN single point (64 atoms, 36 k-points, spin-polarised, light settings): 1.7 min on 16 vCPUs (AMD EPYC).", "r²SCAN single point with exchange couplings (64 atoms, 36 k-points, spin-polarised): 32 min on 32 vCPUs (Intel Xeon).", "UppASD, classical Heisenberg Monte Carlo temperature scan with the model's ground state and spin waves (2 spins and 38 couplings per cell, supercells of some thousands of spins): 26 s on 16 vCPUs (AMD EPYC).", "Together these used 18 vCPU-hours."]}}